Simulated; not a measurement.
{"formula": "RbBCl4", "space_group": "P-42_1c", "property": "spin–orbit splittings at the band edges", "method": {"name": "r²SCAN with spin–orbit coupling", "program": "dft", "known_error": "In our tests on 11 semiconductors with no atom heavier than tellurium, r²SCAN's split-off energies were typically 5% under the measured ones (in Carrier and Wei, arXiv:cond-mat/0403409), while its gaps are usually too narrow, and its spin splittings have had only one test against measurement (Sakano et al., arXiv:1205.3005)."}, "notes": ["The bands, and so the gap, were made self-consistent with spin–orbit coupling, with no atom moved.", "Coordinates of k are in the reciprocal axes of the conventional cell.", "The remaining notes are on the crystal's structure and ground state.", "The gap of a halide in r²SCAN+rVV10 is typically 25 to 35% too narrow, by our tests."], "caution": "Some of these results are doubtful; see the notes after them.", "values": {"r²SCAN_gap_without_the_coupling_eV": 6.04, "r²SCAN_gap_with_the_coupling_eV": 6.03, "valence_top_at": "near k = (0.08, 0.08, 0)", "conduction_bottom_at": "Γ", "valence_spin_splitting_meV": 17, "valence_spin_splitting_coefficient_α_eV_Å": 0.1, "conduction_spin_splitting_meV": 0, "conduction_spin_splitting_coefficient_α_eV_Å": "under 0.05"}, "structure": {"cell": {"a": 6.325, "c": 8.176}, "sites": [["Rb", "2a", 0, 0, 0], ["B", "2b", 0, 0, 0.5], ["Cl", "8e", 0.0609, 0.2327, 0.3693]], "relaxed_in": "r²SCAN+rVV10", "starting_structure": "a calculated one, made by putting other elements into a structure from the Materials Project or the Crystallography Open Database and relaxing it with the learned potential PET-OMat"}, "ground_state": {"method": "r²SCAN+rVV10", "program": "dft", "energy_above_hull_meV_per_atom": 15, "magnetic_order": "none"}, "notes_on_the_results": {"notes": ["Without the coupling, the valence edge at Γ has three levels within 90 meV. With it, the second pair of levels there lies 78 meV lower than the first, and the third 119 meV lower. The closest fit to one threefold level has a split-off energy of 54 meV. That doesn't count as a value, since without the coupling another level lies only 174 meV beyond them, and may be among those pairs.", "Without the coupling, the conduction edge isn't a threefold level that lies clear of the other bands, so it gets no split-off energy.", "Spins at the valence edge: the band's two branches lie 17 meV apart. The edge lies 0.117 Å⁻¹ from Γ, where time reversal makes them meet, and 10 meV higher than the band there. Near Γ they part by 2αk, with a linear coefficient α of 0.10 eV Å across [0 0 1] and next to nothing along it. The spins turn the opposite way to k as k goes round the point, in Dresselhaus's pattern. Their component along any one axis makes up at most 50% of their squared length, with each direction of k weighted by its splitting squared. Rashba's pattern makes up 0% of the spins' squared length, with the same weights.", "Spins at the conduction edge: the band's two branches lie within 1 meV of each other. Near Γ they have no splitting that is linear in k, or one with a coefficient under 0.05 eV Å. The fit gives about 0.006, which is too small to be resolved here.", "The remaining notes are on the crystal's structure and ground state.", "The crystal lies 15 meV per atom above another structure of this formula, one from OQMD in space group Pnma."]}, "run_times": {"this_property": ["r²SCAN single point, 2 runs (12 atoms): 7 s (36 k-points) and 13 s (108 k-points) on 4 vCPUs (Intel Xeon).", "r²SCAN single point with band energies, 3 runs (12 atoms, 36 k-points): from 10 s (bands at 13 k-points) to 18 s (bands at 42 k-points) on 4 vCPUs (Intel Xeon), summing to 44 s.", "r²SCAN+SOC single point with band energies (12 atoms, 36 k-points, with a search for the band edges over many further k-points): 34 s on 16 vCPUs (Intel Xeon).", "Together these used 13 vCPU-minutes."]}}